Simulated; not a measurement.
{"formula": "CaSnSiO5", "space_group": "C2/c", "property": "the elastic constants, and the bulk, shear and Young's moduli", "method": {"name": "small strains, starting from the crystal as relaxed in revPBE", "program": "our DFT code", "run_in": "revPBE", "as_run": ["Our DFT code strained the relaxed crystal, in revPBE."], "by_quantity": ["bulk modulus: revPBE, Hill's mean"], "in_general": "The cell is strained slightly along each independent direction, its atoms are relaxed, and the elastic constants are read from the stresses, in the ground state's own method and magnetic order. The moduli are Hill's means for a dense polycrystal at 0 K. They say how a perfect crystal gives at first, and nothing of when it yields or breaks. Our DFT code, VASP or ABINIT gives the forces and stresses, and our own scripts fit the constants to them. Outside our DFT code they also relax the atoms, and they correct VASP's stress for its cutoff."}, "notes": ["Our DFT code strained the relaxed crystal, in revPBE."], "structure": {"cell": {"a": 6.879, "b": 9.023, "c": 7.33, "beta": 113.89}, "sites": [["Ca", "4e", 0, 0.336, 0.25], ["Sn", "4a", 0, 0, 0], ["Si", "4e", 0, 0.6802, 0.25], ["O", "4e", 0, 0.0874, 0.25], ["O", "8f", 0.1056, 0.215, 0.6266], ["O", "8f", 0.1754, 0.4357, 0.9077]], "relaxed_in": "revPBE", "starting_structure": "a measured one from the Crystallography Open Database"}, "values": {"bulk_modulus_in_GPa": 102, "shear_modulus_in_GPa": 53, "Young's_modulus_in_GPa": 135}, "notes_on_the_results": {"notes": ["Elastic constants in GPa (atoms relaxed under strains of about 1%, x along a and y in the plane of a and b): C₁₁ = 136, C₁₂ = 62.5, C₁₃ = 51.4, C₂₂ = 275, C₂₃ = 75.9, C₃₃ = 181, C₄₄ = 40.5, C₅₅ = 72.8, C₆₆ = 42.7, C₁₅ = 27.5, C₂₅ = 2.7, C₃₅ = −11.9, C₄₆ = 13.3.", "A polycrystal, by Hill's mean: bulk modulus 102 GPa, shear modulus 53.0 GPa, Young's modulus 135 GPa, Poisson's ratio 0.28."]}, "run_times": {"this_calculation": ["Our DFT code, revPBE relaxation in a fixed cell for the elastic constants, 9 runs (16 atoms, 100 k-points): from 5 s (2 steps) to 21 s (7 steps) on 16 vCPUs, summing to 1.8 min."]}}